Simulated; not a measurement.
{"formula": "NaNiO2", "space_group": "C2/m", "property": "relaxed structure and ground state", "method": {"name": "RPBE", "program": "dft", "in_general": "The crystal is relaxed with density functional theory in a plane-wave PAW code, using RPBE, a GGA functional, with spin. DFT starts from a learned potential's guess (PET-MAD or PET-OMat) where that lies near the starting structure, and from the starting structure too where the guess goes far. A few collinear magnetic orders are tried wherever a moment survives, and the relaxation keeps the starting symmetry unless such an order lowers it. All this is at 0 K, for perfectly ordered crystals, without zero-point energy, spin–orbit coupling, a Hubbard U or long-range dispersion forces."}, "caution": "Some of these results are doubtful; see the notes after them.", "structure": {"cell": {"a": 5.601, "b": 2.878, "c": 5.73, "beta": 111.8}, "sites": [["Na", "2a", 0, 0, 0], ["Ni", "2d", 0, 0.5, 0.5], ["O", "4i", 0.2064, 0, 0.6948]], "relaxed_in": "RPBE", "starting_structure": "a measured one from the Crystallography Open Database", "before_relaxation": {"space_group": "C2/m", "cell": {"a": 5.33, "b": 2.86, "c": 5.59, "beta": 110.5}, "sites": [["Na", "2a", 0, 0, 0], ["Ni", "2d", 0, 0.5, 0.5], ["O", "4i", 0.222, 0, 0.705]]}}, "values": {"volume_Å3_per_atom": 10.72, "density_g_per_cm3": 4.4, "formation_energy_eV_per_atom": -0.984, "band_gap_eV": 0.29, "least_direct_gap_eV": 0.69, "magnetic_order": "antiferromagnetic", "net_spin_moment_μB_per_formula_unit": 0.0, "largest_atomic_spin_moment_μB": 0.72}, "measured": ["Measured at an unlisted temperature: a = 5.330 Å, b = 2.860 Å, c = 5.590 Å and β = 110.50° (Dyer et al., Journal of the American Chemical Society 76, 1499, 1954; COD 4124638). The relaxed volume is 7.5% larger. In the measured cell, the relaxed fractional coordinates put every atom within 0.09 Å of its measured place."], "notes_on_the_results": {"notes": ["Relaxed NaNiO₂: space group C2/m, 4 atoms in the primitive cell, 10.72 Å³ per atom, 4.40 g/cm³", "Neighbours: Na has 6 O (4 at 2.39 and 2 at 2.43 Å) [NaO₆ octahedron, angles 74 to 106°]. Ni has 6 O (4 at 1.92 and 2 at 2.31 Å) [NiO₆ octahedron, uneven bonds, angles 83 to 97°]. O has 3 Ni (2 at 1.92 and 1 at 2.31 Å, the nearest two 97° apart) and 3 Na (2 at 2.39 and 1 at 2.43 Å). The shortest Na–Na distance is 2.88 Å, Ni–Ni 2.88 Å and Na–Ni 3.18 Å.", "Formation energy: −0.984 eV per atom, from bcc Na (space group Im-3m), ferromagnetic fcc Ni (space group Fm-3m) and O₂ molecules.", "Magnetism: undecided, since the lowest states are too close to rank with confidence. One has a net moment of 1.0 μB per formula unit, and the results here are for another, which is antiferromagnetic, with no net moment. Spins are parallel out to 5.15 Å, and opposed in all of the Ni–Ni pairs at 5.55 Å and in none at 5.60 Å. The spins form alternating (001) layers, 5.3 Å apart. The moments within atomic spheres, whose radii are about 0.4 of each atom's shortest bond and so grow with it, are Ni ±0.72, O ±0.11 μB.", "This is the lowest state found from 12 collinear starts. On the structure relaxed from parallel spins, rougher runs with fewer k-points give the states these energies in meV per Ni, by the share of Ni–Ni pairs that are opposed: this order (none at 2.88 Å, none at 3.15 Å, all at 5.55 Å, none at 5.60 Å, all at 5.73 Å and none at 5.76 Å), −0.8; none at 2.88 Å, none at 3.15 Å, half at 5.55 Å, none at 5.60 Å, half at 5.73 Å and none at 5.76 Å, −0.4; parallel, 0; none at 2.88 Å, half at 3.15 Å, half at 5.55 Å, all at 5.60 Å, none at 5.73 Å and none at 5.76 Å, +0.4; all at 2.88 Å, half at 3.15 Å, half at 5.55 Å, none at 5.60 Å, all at 5.73 Å and none at 5.76 Å, +5.8. With the full k-points, and relaxed only where that promised a gain, this state lies 0.8 meV per Ni below parallel spins. Relaxing this order promised next to no gain, so its structure is the one to which the parallel start relaxed. The gap depends on the order: in RPBE and on the same k-points, the other state, with a net moment of 1.0 μB per formula unit, has a gap that is 0.15 eV narrower. The list leaves out further states, from +0.7 up.", "Band gap (RPBE): 0.29 eV, indirect. The least direct gap is 0.69 eV. That is in the zone of the magnetic cell, which is twice as large as the crystal's primitive cell and folds its bands."]}, "run_times": {"this_calculation": ["RPBE single point, 21 runs: from 3 s (4 atoms, 384 k-points, spin-polarised, light settings) to 11 s (16 atoms, 96 k-points, spin-polarised, light settings) on 4 vCPUs (AMD EPYC), summing to 2.3 min.", "RPBE single point (16 atoms, 108 k-points, spin-polarised, light settings): 10 s on 16 vCPUs (Intel Xeon).", "RPBE relaxation (4 atoms, 500 k-points, spin-polarised, 6 steps): 9 s on 4 vCPUs (AMD EPYC).", "RPBE single point with band energies (8 atoms, 507 k-points, bands at 411 k-points, spin-polarised): 10 s on 16 vCPUs (AMD EPYC).", "RPBE single point with band energies, 2 runs (8 atoms, 507 k-points, spin-polarised): 8 s (bands at 30 k-points) and 10 s (bands at 59 k-points) on 4 vCPUs (AMD EPYC).", "Together these used 16 vCPU-minutes."]}}